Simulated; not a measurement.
{"material": "Pd(111) on LaOBr(001) (matlockite structure)", "family": "metal films on oxides and halides", "design": {"metal": "Pd(111)", "substrate": "LaOBr(001)"}, "interface": "Pd(111) on LaOBr(001) (matlockite structure)", "metal_structure": "fcc", "model": "A clean film on a clean face, at 0 K. It is strained to a common cell with at least six of its atoms to a layer, and never to a smaller one or a multiple of that, even where the two lattices match, so it usually meets the face at many different sites. The work of adhesion is the work to part them, or twice the metal's surface energy if that is less. The contact angle follows from it by the Young–Dupré equation.", "method": "r²SCAN+rVV10 with PAW at 450 eV, in the DFT code. The learned potential PET-MAD searched for the face's reconstruction and the film's placing, and DFT relaxed the lowest that it found, with the ceramic's lower half held and the film's outer layers rigid. There is no dipole correction. Each material's crystal and surface energy, and an insulator's band edges, were calculated once beforehand, and aren't among this design's timed runs.", "check_against_measurements": {"summary": "The work of adhesion was compared with published wetting, mostly read at second hand (Harding 1970, Ogino 1973, Li 1992, Gladkikh 2015, and others). Nearly all is of liquid drops, whose works were divided by 0.78, the median ratio of the liquids' measured tensions to the calculated surface energies. On 46 pairs, changes were 0.73 J/m² off, against 0.84 for predicting none, but changes of substrate alone were no better than predicting none, and Fe, Co and Ni on silica came out about 1 J/m² too low. So the least change is supported only for a change of metal. A single contact angle, fitted to all pairs, does better, at 0.60. Pairs that reacted in the laboratory were left out, though some are allowed here, such as Ti on MgO. The angle was not scored, and the height and the barrier are unchecked. Three pairs that were found later, on Y₂O₃ and BaTiO₃, were missed by 0.4 to 0.6 J/m², and leave those figures nearly as they are. Only 16 of the listed crystals were compared, so the rest are unchecked, as are films of Sb, Bi and compounds.", "properties": {"work of adhesion": {"bar": "missed, with an error in a change of 0.73 J/m² where at most 0.45 was allowed, and 73% of signs right where 80% were needed", "least_change_taken_as_resolved": "0.8 J/m²"}}, "failed": {"a work of adhesion's change between two substrates": "an error in a change of 0.68 J/m², against a bar of 0.45 and 0.60 for predicting no change"}}, "work_of_adhesion_J_per_m2": 0.71, "work_to_part_J_per_m2": 0.71, "work_to_part_before_sides_relax_J_per_m2": 0.73, "work_to_part_by_PET_MAD_J_per_m2": 0.34, "given_back_as_sides_relax_J_per_m2": {"film": 0.01, "ceramic": 0.02}, "contact_angle_degrees": 129, "metal_surface_energy_J_per_m2": 1.89, "ceramic_surface_energy_mean_of_both_faces_J_per_m2": 0.23, "first_layer_above_highest_ceramic_atom_angstrom": 2.42, "first_layer_to_nearest_ceramic_atom": {"Pd–Br": {"least_angstrom": 2.57, "mean_angstrom": 3.01, "film_atoms": 15, "film_atoms_near_the_least": 8, "near_means_within_angstrom": 0.35}, "Pd–La": {"least_angstrom": 3.96, "mean_angstrom": 4.27, "film_atoms": 15, "film_atoms_near_the_least": 11, "near_means_within_angstrom": 0.35}, "Pd–O": {"least_angstrom": 5.17, "mean_angstrom": 5.28, "film_atoms": 15, "film_atoms_near_the_least": 15, "near_means_within_angstrom": 0.35}}, "in_the_top_angstrom_of_a_cell_of_the_bare_face": "1 Br", "area_angstrom2": 103.0, "film_principal_strains": [0.0432, 0.0038], "angle_as_laid_between_film_shortest_in_plane_bond_and_face_shortest_repeat_degrees": 0.0, "k_mesh": [3, 2, 1], "electron_barrier_with_HSE06_edges_eV": 1.9, "ceramic_HSE06_gap_on_its_mesh_eV": 5.18, "barrier_range_over_the_middle_atoms_eV": 0.15, "barrier_definition": "The bulk's HSE06 conduction edge, lined up on the electrostatic potential at the slab's middle atoms, less the slab's r²SCAN+rVV10 Fermi level. The range is the span of those atoms' line-ups. That span is between single sites of a thin, relaxed slab, and isn't the mean's error. In 173 test designs the innermost atoms alone moved the mean by at most about 0.25 eV.", "bulk_HSE06_and_r2SCAN_edges_seconds_on_16_CPUs": 27, "crystals": ["LaOBr is indexed in P4/nmm, with a = 4.143 Å, c = 7.410 Å, as DFT relaxed it. It started from the Crystallography Open Database's entry 1530049, which PET-MAD relaxed first."], "structure_relaxed_by_PET_MAD": {"cell_angstrom": [[-8.287, 0.0, 0.0], [-4.143, -12.43, 0.0], [0.0, 0.0, 33.148]], "elements": ["Br", "Br", "Br", "Br", "Br", "Br", "La", "La", "La", "La", "La", "La", "O", "O", "O", "O", "O", "O", "O", "O", "O", "O", "O", "O", "La", "La", "La", "La", "La", "La", "Br", "Br", "Br", "Br", "Br", "Br", "Br", "Br", "Br", "Br", "Br", "Br", "La", "La", "La", "La", "La", "La", "O", "O", "O", "O", "O", "O", "O", "O", "O", "O", "O", "O", "La", "La", "La", "La", "La", "La", "Br", "Br", "Br", "Br", "Br", "Br", "Pd", "Pd", "Pd", "Pd", "Pd", "Pd", "Pd", "Pd", "Pd", "Pd", "Pd", "Pd", "Pd", "Pd", "Pd", "Pd", "Pd", "Pd", "Pd", "Pd", "Pd", "Pd", "Pd", "Pd", "Pd", "Pd", "Pd", "Pd", "Pd", "Pd", "Pd", "Pd", "Pd", "Pd", "Pd", "Pd", "Pd", "Pd", "Pd", "Pd", "Pd", "Pd", "Pd", "Pd", "Pd", "Pd", "Pd", "Pd", "Pd", "Pd", "Pd", "Pd", "Pd", "Pd", "Pd", "Pd", "Pd", "Pd", "Pd", "Pd"], "positions_angstrom": [[-6.217, -8.289, 5.5], [-6.217, -4.145, 5.5], [-10.36, -8.289, 5.5], [-2.073, -4.145, 5.5], [-2.073, -0.002, 5.5], [-6.217, -0.002, 5.5], [-8.289, -6.217, 7.087], [-8.289, -2.074, 7.087], [-4.145, -6.217, 7.087], [-4.145, -2.074, 7.087], [-8.289, -10.36, 7.087], [-4.145, -10.36, 7.087], [-8.289, -8.289, 8.278], [-8.289, -4.145, 8.278], [-4.146, -8.289, 8.278], [-4.146, -4.145, 8.278], [-4.146, -0.002, 8.278], [-0.002, -0.002, 8.278], [-6.217, -6.217, 8.278], [-6.217, -2.073, 8.278], [-2.074, -6.217, 8.278], [-2.074, -2.073, 8.278], [-6.217, -10.36, 8.278], [-10.361, -10.36, 8.278], [-6.217, -8.289, 9.472], [-6.217, -4.145, 9.472], [-10.36, -8.289, 9.472], [-2.074, -4.145, 9.472], [-2.074, -0.002, 9.472], [-6.217, -0.002, 9.472], [-8.287, -6.215, 10.97], [-8.287, -2.072, 10.97], [-4.143, -6.215, 10.97], [-4.143, -2.072, 10.97], [-8.287, -10.359, 10.97], [-4.143, -10.359, 10.97], [-6.212, -8.289, 13.087], [-6.211, -4.15, 13.087], [-10.356, -8.294, 13.085], [-2.069, -4.15, 13.086], [-2.069, -0.004, 13.083], [-6.211, -0.008, 13.086], [-8.279, -6.223, 14.572], [-8.279, -2.08, 14.569], [-4.14, -6.223, 14.574], [-4.141, -2.08, 14.571], [-8.282, -10.367, 14.566], [-4.138, -10.366, 14.566], [-8.276, -8.298, 15.792], [-8.272, -4.152, 15.796], [-4.137, -8.3, 15.792], [-4.141, -4.152, 15.797], [-4.138, -0.003, 15.789], [0.012, -0.005, 15.786], [-6.207, -6.223, 15.806], [-6.207, -2.082, 15.804], [-2.062, -6.226, 15.779], [-2.062, -2.079, 15.773], [-6.206, -10.364, 15.79], [-10.349, -10.369, 15.794], [-6.209, -8.297, 16.978], [-6.208, -4.151, 16.992], [-10.349, -8.3, 16.972], [-2.061, -4.15, 16.97], [-2.063, -0.005, 16.968], [-6.21, -0.007, 16.977], [-8.315, -6.227, 18.487], [-8.325, -2.071, 18.483], [-4.111, -6.238, 18.473], [-4.105, -2.067, 18.472], [-8.274, -10.363, 18.527], [-4.146, -10.386, 18.523], [-14.669, -6.628, 20.999], [-9.145, -6.612, 20.973], [-16.061, -9.098, 20.986], [-11.916, -6.605, 20.994], [-10.53, -9.101, 21.0], [-9.159, -11.591, 20.981], [-13.292, -9.098, 20.992], [-11.909, -11.584, 20.973], [-10.528, -14.097, 21.001], [-14.671, -11.611, 20.996], [-13.28, -14.09, 20.975], [-7.768, -4.132, 21.018], [-16.066, -14.082, 21.0], [-10.532, -4.138, 20.985], [-13.305, -4.133, 21.006], [-14.675, -5.024, 23.228], [-9.157, -5.02, 23.229], [-7.768, -7.525, 23.212], [-11.911, -5.013, 23.233], [-10.528, -7.487, 23.19], [-9.154, -9.991, 23.232], [-13.296, -7.516, 23.215], [-11.911, -9.99, 23.233], [-10.534, -12.463, 23.191], [-14.674, -9.996, 23.224], [-13.295, -12.486, 23.205], [-11.91, -14.968, 23.236], [-16.057, -12.485, 23.216], [-14.67, -14.956, 23.21], [-17.443, -14.966, 23.235], [-6.387, -3.408, 25.402], [-9.149, -3.408, 25.402], [-7.768, -5.894, 25.402], [-11.912, -3.408, 25.402], [-10.53, -5.894, 25.402], [-9.149, -8.38, 25.402], [-13.293, -5.894, 25.402], [-11.912, -8.38, 25.402], [-10.53, -10.866, 25.402], [-14.674, -8.38, 25.402], [-13.293, -10.866, 25.402], [-11.912, -13.352, 25.402], [-16.055, -10.866, 25.402], [-14.674, -13.352, 25.402], [-17.436, -13.352, 25.402], [-14.674, -6.722, 27.648], [-9.149, -6.722, 27.648], [-16.055, -9.208, 27.648], [-11.911, -6.722, 27.648], [-10.53, -9.208, 27.648], [-9.149, -11.695, 27.648], [-13.293, -9.208, 27.648], [-11.911, -11.695, 27.648], [-10.53, -14.181, 27.648], [-14.674, -11.695, 27.648], [-13.293, -14.181, 27.648], [-7.768, -4.236, 27.648], [-16.055, -14.181, 27.648], [-10.53, -4.236, 27.648], [-13.293, -4.236, 27.648]]}, "structure_relaxed_by_DFT": {"cell_angstrom": [[-8.287, 0.0, 0.0], [-4.143, -12.43, 0.0], [0.0, 0.0, 33.148]], "elements": ["Br", "Br", "Br", "Br", "Br", "Br", "La", "La", "La", "La", "La", "La", "O", "O", "O", "O", "O", "O", "O", "O", "O", "O", "O", "O", "La", "La", "La", "La", "La", "La", "Br", "Br", "Br", "Br", "Br", "Br", "Br", "Br", "Br", "Br", "Br", "Br", "La", "La", "La", "La", "La", "La", "O", "O", "O", "O", "O", "O", "O", "O", "O", "O", "O", "O", "La", "La", "La", "La", "La", "La", "Br", "Br", "Br", "Br", "Br", "Br", "Pd", "Pd", "Pd", "Pd", "Pd", "Pd", "Pd", "Pd", "Pd", "Pd", "Pd", "Pd", "Pd", "Pd", "Pd", "Pd", "Pd", "Pd", "Pd", "Pd", "Pd", "Pd", "Pd", "Pd", "Pd", "Pd", "Pd", "Pd", "Pd", "Pd", "Pd", "Pd", "Pd", "Pd", "Pd", "Pd", "Pd", "Pd", "Pd", "Pd", "Pd", "Pd", "Pd", "Pd", "Pd", "Pd", "Pd", "Pd", "Pd", "Pd", "Pd", "Pd", "Pd", "Pd", "Pd", "Pd", "Pd", "Pd", "Pd", "Pd"], "positions_angstrom": [[-6.217, -8.289, 5.5], [-6.217, -4.145, 5.5], [-10.36, -8.289, 5.5], [-2.073, -4.145, 5.5], [-2.073, -0.002, 5.5], [-6.217, -0.002, 5.5], [-8.289, -6.217, 7.087], [-8.289, -2.074, 7.087], [-4.145, -6.217, 7.087], [-4.145, -2.074, 7.087], [-8.289, -10.36, 7.087], [-4.145, -10.36, 7.087], [-8.289, -8.289, 8.278], [-8.289, -4.145, 8.278], [-4.146, -8.289, 8.278], [-4.146, -4.145, 8.278], [-4.146, -0.002, 8.278], [-0.002, -0.002, 8.278], [-6.217, -6.217, 8.278], [-6.217, -2.073, 8.278], [-2.074, -6.217, 8.278], [-2.074, -2.073, 8.278], [-6.217, -10.36, 8.278], [-10.361, -10.36, 8.278], [-6.217, -8.289, 9.472], [-6.217, -4.145, 9.472], [-10.36, -8.289, 9.472], [-2.074, -4.145, 9.472], [-2.074, -0.002, 9.472], [-6.217, -0.002, 9.472], [-8.287, -6.215, 10.97], [-8.287, -2.072, 10.97], [-4.143, -6.215, 10.97], [-4.143, -2.072, 10.97], [-8.287, -10.359, 10.97], [-4.143, -10.359, 10.97], [-6.216, -8.288, 13.093], [-6.216, -4.146, 13.093], [-10.359, -8.291, 13.093], [-2.072, -4.147, 13.092], [-2.072, 0.001, 13.091], [-6.215, -0.001, 13.091], [-8.287, -6.22, 14.6], [-8.286, -2.073, 14.595], [-4.145, -6.22, 14.6], [-4.146, -2.073, 14.596], [-8.288, -10.361, 14.598], [-4.144, -10.361, 14.598], [-8.287, -8.294, 15.804], [-8.284, -4.146, 15.799], [-4.146, -8.296, 15.803], [-4.149, -4.146, 15.798], [-4.148, 0.003, 15.798], [0.002, 0.001, 15.796], [-6.218, -6.22, 15.808], [-6.218, -2.073, 15.805], [-2.072, -6.221, 15.791], [-2.073, -2.073, 15.784], [-6.217, -10.36, 15.801], [-10.359, -10.361, 15.807], [-6.217, -8.295, 17.004], [-6.217, -4.145, 17.0], [-10.359, -8.292, 17.001], [-2.072, -4.145, 16.991], [-2.072, -0.003, 16.993], [-6.217, 0.001, 17.002], [-8.296, -6.219, 18.472], [-8.306, -2.068, 18.466], [-4.137, -6.222, 18.442], [-4.129, -2.066, 18.443], [-8.279, -10.363, 18.52], [-4.155, -10.375, 18.51], [-14.67, -6.615, 20.959], [-9.159, -6.604, 20.921], [-16.055, -9.07, 20.936], [-11.915, -6.596, 20.929], [-10.528, -9.078, 20.971], [-9.163, -11.587, 20.924], [-13.295, -9.07, 20.935], [-11.904, -11.578, 20.923], [-10.525, -14.071, 20.964], [-14.668, -11.602, 20.965], [-13.287, -14.067, 20.926], [-7.761, -4.116, 20.969], [-16.062, -14.064, 20.932], [-10.529, -4.121, 20.95], [-13.305, -4.117, 20.961], [-14.674, -5.022, 23.161], [-9.152, -5.026, 23.158], [-7.77, -7.518, 23.148], [-11.911, -5.025, 23.159], [-10.53, -7.479, 23.134], [-9.147, -9.998, 23.157], [-13.292, -7.512, 23.151], [-11.914, -9.996, 23.158], [-10.533, -12.461, 23.136], [-14.673, -9.99, 23.152], [-13.29, -12.49, 23.149], [-11.91, -14.964, 23.164], [-16.06, -12.493, 23.149], [-14.672, -14.947, 23.145], [-17.438, -14.962, 23.165], [-6.386, -3.417, 25.322], [-9.148, -3.417, 25.322], [-7.767, -5.903, 25.322], [-11.91, -3.417, 25.322], [-10.529, -5.903, 25.322], [-9.148, -8.389, 25.322], [-13.291, -5.903, 25.322], [-11.91, -8.389, 25.322], [-10.529, -10.875, 25.322], [-14.672, -8.389, 25.322], [-13.291, -10.875, 25.322], [-11.91, -13.361, 25.322], [-16.054, -10.875, 25.322], [-14.672, -13.361, 25.322], [-17.435, -13.361, 25.322], [-14.672, -6.732, 27.568], [-9.148, -6.732, 27.568], [-16.054, -9.218, 27.568], [-11.91, -6.732, 27.568], [-10.529, -9.218, 27.568], [-9.148, -11.704, 27.568], [-13.291, -9.218, 27.568], [-11.91, -11.704, 27.568], [-10.529, -14.19, 27.568], [-14.672, -11.704, 27.568], [-13.291, -14.19, 27.568], [-7.767, -4.246, 27.568], [-16.054, -14.19, 27.568], [-10.529, -4.246, 27.568], [-13.291, -4.246, 27.568]]}, "notes_on_the_results": {"warnings": ["The ceramic itself would cleave for less than the work of adhesion, at 0.47 J/m²."]}, "run_times": ["search of a film's placings with PET-MAD (132 atoms): 85 s on 16 vCPUs (AMD EPYC).", "r²SCAN+rVV10 relaxation of a slab, 5 runs (60 to 132 atoms): 24 to 591 s each on 16 vCPUs (AMD EPYC, Intel Xeon).", "r²SCAN+rVV10 levels of a slab (132 atoms): 93 s on 16 vCPUs (AMD EPYC)."]}